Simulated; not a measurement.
{"what": "Decomposition of Al(CH2CHCH2)I2 in the gas", "formula": "AlC3H5I2", "abbreviations": {"CH2CHCH2": "allyl"}, "about": "The first step by which one uncharged molecule falls into two, in the gas, which competes with atomic layer deposition. Routes of several steps, chains of radicals, reactions between molecules and those on surfaces weren't searched, and any of them can be far faster. The molecule is a precursor, a co-reactant or a possible by-product of a cycle that deposits a conductor, and may never have been made. Formulas show which atoms are joined, and no multiple bonds.", "method": {"program": "The DFT code, in Gaussian basis sets, with all electrons and scalar relativity (X2C), but for the values that are marked as in plane waves.", "search": "The learned potential OrbMol-v2 searched each species' shapes, conformers and spins. It also ranked the breaking of every bond outside a ring, and the usual eliminations, in which an atom or group moves through a ring of up to six to another that then leaves. It sought the saddles of up to six with low products. DFT followed the loss of each ligand from a metal, and what the potential found likeliest of the rest. Retro-ene steps, those that break two bonds of a ring, and most within one alkyl group weren't searched.", "structures": "The lowest few forms of each low spin, and the saddles, were relaxed in PBE0-D3(BJ), which also gave the harmonic vibrations. That used x2c-TZVPPall on C and H, and the energies' basis on other atoms.", "energies": "Single points on those structures, each with a search for lower electronic states, in x2c-TZVPPall (quadruple zeta from K on) with added diffuse functions, and with no counterpoise correction. Open shells are unrestricted, and so is a singlet where that lowers it. Each species has the spin that is lowest in ωB97M-V, which is the main method, and a saddle has the molecule's. ωB97M(2) is a double hybrid, which can fail badly for a partly filled d shell.", "CCSD(T)": "On restricted Hartree–Fock orbitals, in x2c-TZVPPall, plus MP2's change on going to x2c-QZVPPall with added diffuse functions. Hf to Hg instead have cc-pwCVTZ-PP and cc-pwCVQZ-PP, with core potentials. The valence is correlated, with any shells just under it. It isn't extrapolated to a complete basis.", "plane_waves": "Four functionals that are used on metals' surfaces are shown for comparison, and enter no rate. They are PAW single points on the same structures and spins, with 10 Å or more between periodic images, and cutoffs centred on 510 or 570 eV. RPBE has no dispersion, and optB88-vdW is close kin to rev-vdW-DF2, so their agreement shows little.", "thermal_terms": "An ideal gas of rigid rotors with unscaled harmonic vibrations, in one conformer. The entropy of modes under about 100 cm⁻¹ is damped by Grimme's formula. All the methods share these terms, and the spin–orbit shift.", "charges_and_bond_orders": "Intrinsic charges come from the DFT code's own form of intrinsic atomic orbitals, and bond orders are Wiberg–Mayer indices in similar orbitals.", "rates": "A channel with a saddle has transition-state theory's rate, with no tunnelling. One without is a rough ceiling, as no path was calculated: the equilibrium constant, times the rate at which its products would rejoin at every collision of hard spheres 5 Å across. That ceiling and kT/h cap every channel. A barrier to rejoining, a change of spin or the need to line up can make the real rate lower by powers of ten. Each is then slowed to 100 Pa of N2 by Lindemann and Hinshelwood's formula, with strong collisions and harmonic states. They're forward rates alone, and an error of 10 kJ/mol changes one 8-fold at 300 °C. The shared entropies' error can be tenfold too, and isn't in the spread."}, "check_against_measurements": "A check on 9 measured activation energies (of β-hydride elimination from alkyls of B, Al and Ga, and of the decay of SiH4, Si2H6 and GeH4) missed its marks, as only 5 gave a saddle in PBE0. With ωB97M-V added for such saddles, 9 of the same cases give one, and ωB97M-V is off by a mean of 10 kJ/mol (6.3%), and most on Si2H6, whose saddle lies under its products. Its changes between like molecules are 83% off, and too few are clear for a verdict. On 36 measured main-group bond enthalpies (nearly all to H, halogens or alkyls, and none of them to Ga or In), ωB97M-V is off by a mean of 10 kJ/mol (3.1%), and passes the marks that were set beforehand. Those had too few cases like this molecule's fastest channel to check it. Against 5 measured rates of silanes' and aluminium alkyls' eliminations at high pressure, the rates were off by a mean factor of 18.1 in ωB97M-V, 19.8 in PBE0-D3(BJ) and 86.0 in r²SCAN-D4. As free-energy barriers, in ωB97M-V, 8 differences between them of over 0.2 eV (0.68 on average) were 29% off, and 100% had the right sign. So ωB97M-V missed our pass mark (tenfold, with differences under 50% off and 85% right in sign). No transition metal's rate was checked, nor the slowing at low pressure.", "searched": {"starts_of_the_molecule": 36, "channels_ranked_by_the_learned_potential": 9, "saddles_sought": 3, "saddles_that_it_found": 3}, "doubts": ["Some of these results are doubtful; see the notes after them."], "channels": [{"reaction": "Al(CH2CHCH2)I2 → AlHI2 + CH2CCH2", "how": "H moves from C to Al through a ring of 4 atoms, and the bond between that Al and C breaks", "products_less_the_molecule": {"enthalpy_at_298_K_kJ_per_mol": {"ωB97M-V": 169.3, "PBE0-D3(BJ)": 182.5, "r²SCAN-D4": 172.0, "ωB97M(2)": 172.3, "CCSD(T)": 169.2}, "agreement": "They agree on its sign, and span 13 kJ/mol, or 8% of ωB97M-V's.", "the_same_in_plane_waves": {"rev-vdW-DF2": 153.7, "r²SCAN+rVV10": 175.5, "optB88-vdW": 151.6, "RPBE": 128.4}, "spin–orbit_shift_within_those_kJ_per_mol (self-consistent two-component PBE0's)": -0.2, "PBE0-D3(BJ)_entropy_at_298_K_and_1_bar_J_per_mol_K": 152}, "saddle": {"notes": "It's the lowest of 16 tries with the learned potential, refined in PBE0-D3(BJ). It was followed downhill to both sides in PBE0-D3(BJ).", "over_the_molecule": {"enthalpy_at_298_K_kJ_per_mol": {"ωB97M-V": 183.8, "PBE0-D3(BJ)": 180.5, "r²SCAN-D4": 170.2, "ωB97M(2)": 189.2, "CCSD(T)": 188.3}, "agreement": "They agree on its sign, and span 19 kJ/mol, or 10% of ωB97M-V's.", "the_same_in_plane_waves": {"rev-vdW-DF2": 161.7, "r²SCAN+rVV10": 170.2, "optB88-vdW": 161.7, "RPBE": 160.9}, "spin–orbit_shift_within_those_kJ_per_mol (self-consistent two-component PBE0's)": -0.1, "PBE0-D3(BJ)_entropy_at_298_K_and_1_bar_J_per_mol_K": -11}, "in_PBE0-D3(BJ)": {"imaginary_wavenumber_cm⁻¹": 637, "breaking": [{"bond": "C–H", "length_Å": 1.793, "PBE0_order": 0.22}, {"bond": "Al–C", "length_Å": 2.109, "PBE0_order": 0.42}], "forming": [{"bond": "Al–H", "length_Å": 1.629, "PBE0_order": 0.56}], "atoms_Å": "Al 0.000 0.000 0.000; C -0.797 -3.268 0.145; H -1.627 -3.967 0.202; H 0.210 -3.652 0.118; C -1.094 -1.999 0.114; H 0.627 -1.504 0.028; C -1.906 -0.897 0.109; H -2.426 -0.643 -0.809; H -2.350 -0.578 1.047; I 0.465 1.223 2.112; I 0.290 1.070 -2.223"}}, "forward_rate_at_300_°C": {"log10_per_s_in_100_Pa_of_N2": {"ωB97M-V": -4.1, "PBE0-D3(BJ)": -3.8, "r²SCAN-D4": -2.9, "ωB97M(2)": -4.6, "CCSD(T)": -4.5}, "in_ωB97M-V": {"at_high_pressure": {"log10_per_s": -4.1, "Arrhenius_energy_kJ_per_mol": 190, "log10_of_the_prefactor_per_s": 13.2}, "log10_of_the_share_of_10_Pa_of_this_reactant_that_this_step_alone_would_split_at_equilibrium": -1.6}}}, {"reaction": "Al(CH2CHCH2)I2 → AlI2 + CH2CHCH2", "how": "a ligand leaves the metal", "products_less_the_molecule": {"enthalpy_at_298_K_kJ_per_mol": {"ωB97M-V": 271.0, "PBE0-D3(BJ)": 249.9, "r²SCAN-D4": 233.8, "ωB97M(2)": 270.4, "CCSD(T)": 265.0}, "agreement": "They agree on its sign, and span 37 kJ/mol, or 14% of ωB97M-V's.", "the_same_in_plane_waves": {"rev-vdW-DF2": 234.7, "r²SCAN+rVV10": 236.0, "optB88-vdW": 232.6, "RPBE": 202.3}, "spin–orbit_shift_within_those_kJ_per_mol (self-consistent two-component PBE0's)": -1.4, "PBE0-D3(BJ)_entropy_at_298_K_and_1_bar_J_per_mol_K": 168}, "ceiling_on_the_forward_rate_at_300_°C": {"log10_per_s_in_100_Pa_of_N2": {"ωB97M-V": -6.0, "PBE0-D3(BJ)": -4.1, "r²SCAN-D4": -2.7, "ωB97M(2)": -5.9, "CCSD(T)": -5.4}, "in_ωB97M-V": {"at_high_pressure": {"log10_per_s": -5.9, "Arrhenius_energy_kJ_per_mol": 271, "log10_of_the_prefactor_per_s": 18.8}, "log10_of_the_share_of_10_Pa_of_this_reactant_that_this_step_alone_would_split_at_equilibrium": -5.9}}}, {"reaction": "Al(CH2CHCH2)I2 → Al(CH2CHCH)I + HI", "how": "H moves from C to I through a ring of 4 atoms, and the bond between that I and Al breaks", "products_less_the_molecule": {"enthalpy_at_298_K_kJ_per_mol": {"ωB97M-V": 227.7, "PBE0-D3(BJ)": 237.4, "r²SCAN-D4": 235.5, "ωB97M(2)": 229.3, "CCSD(T)": 228.2}, "agreement": "They agree on its sign, and span 10 kJ/mol, or 4% of ωB97M-V's.", "the_same_in_plane_waves": {"rev-vdW-DF2": 216.6, "r²SCAN+rVV10": 238.1, "optB88-vdW": 220.0, "RPBE": 198.4}, "spin–orbit_shift_within_those_kJ_per_mol (self-consistent two-component PBE0's)": -0.3, "PBE0-D3(BJ)_entropy_at_298_K_and_1_bar_J_per_mol_K": 133}, "saddle": {"notes": "It's the lowest of 16 tries with the learned potential, refined in PBE0-D3(BJ). It was followed downhill to both sides in PBE0-D3(BJ). In ωB97M-V's enthalpy it lies below the separate products.", "over_the_molecule": {"enthalpy_at_298_K_kJ_per_mol": {"ωB97M-V": 216.6, "PBE0-D3(BJ)": 213.2, "r²SCAN-D4": 213.6, "ωB97M(2)": 219.3, "CCSD(T)": 216.2}, "agreement": "They agree on its sign, and span 6 kJ/mol, or 3% of ωB97M-V's.", "the_same_in_plane_waves": {"rev-vdW-DF2": 197.5, "r²SCAN+rVV10": 213.5, "optB88-vdW": 200.7, "RPBE": 199.4}, "spin–orbit_shift_within_those_kJ_per_mol (self-consistent two-component PBE0's)": -0.1, "PBE0-D3(BJ)_entropy_at_298_K_and_1_bar_J_per_mol_K": -4}, "in_PBE0-D3(BJ)": {"imaginary_wavenumber_cm⁻¹": 169, "breaking": [{"bond": "C–H", "length_Å": 2.018, "PBE0_order": 0.08}, {"bond": "Al–I", "length_Å": 3.06, "PBE0_order": 0.29}], "forming": [{"bond": "I–H", "length_Å": 1.673, "PBE0_order": 0.82}], "atoms_Å": "Al 0.000 0.000 0.000; C 0.006 -1.939 -0.097; H 0.012 -1.406 1.849; H 0.552 -2.874 -0.130; C -1.337 -1.861 -0.237; H -1.990 -2.727 -0.371; C -1.901 -0.457 -0.188; H -2.396 -0.172 -1.120; H -2.610 -0.303 0.627; I 0.131 -0.245 3.048; I 1.547 1.858 -0.535"}}, "forward_rate_at_300_°C": {"log10_per_s_in_100_Pa_of_N2": {"ωB97M-V": -6.8, "PBE0-D3(BJ)": -6.5, "r²SCAN-D4": -6.5, "ωB97M(2)": -7.1, "CCSD(T)": -6.8}, "in_ωB97M-V": {"at_high_pressure": {"log10_per_s": -6.8, "Arrhenius_energy_kJ_per_mol": 222, "log10_of_the_prefactor_per_s": 13.4}, "log10_of_the_share_of_10_Pa_of_this_reactant_that_this_step_alone_would_split_at_equilibrium": -4.8}}}, {"reaction": "Al(CH2CHCH2)I2 → AlI + CH2CHCH2I", "how": "I moves from Al to C, in a form in which a ligand has partly or wholly let go of the metal", "products_less_the_molecule": {"enthalpy_at_298_K_kJ_per_mol": {"ωB97M-V": 246.0, "PBE0-D3(BJ)": 260.1, "r²SCAN-D4": 274.1, "ωB97M(2)": 246.4, "CCSD(T)": 247.4}, "agreement": "They agree on its sign, and span 28 kJ/mol, or 11% of ωB97M-V's.", "the_same_in_plane_waves": {"rev-vdW-DF2": 224.0, "r²SCAN+rVV10": 275.2, "optB88-vdW": 225.6, "RPBE": 210.5}, "spin–orbit_shift_within_those_kJ_per_mol (self-consistent two-component PBE0's)": -1.3, "PBE0-D3(BJ)_entropy_at_298_K_and_1_bar_J_per_mol_K": 152}, "saddle": {"notes": "It's the lowest of 40 tries with the learned potential, refined in PBE0-D3(BJ). It was followed downhill to both sides in PBE0-D3(BJ). At the saddle these bonds of the molecule are already open: Al–C (3.44 Å). So it may join an isomer of the molecule to a complex of the products. The opening's own barrier wasn't calculated, which makes the rate a ceiling for this route, and another molecule's saddle may be of another kind. In ωB97M-V's enthalpy it lies below the separate products.", "over_the_molecule": {"enthalpy_at_298_K_kJ_per_mol": {"ωB97M-V": 244.3, "PBE0-D3(BJ)": 227.2, "r²SCAN-D4": 231.0, "ωB97M(2)": 244.1, "CCSD(T)": 240.4}, "agreement": "They agree on its sign, and span 17 kJ/mol, or 7% of ωB97M-V's.", "the_same_in_plane_waves": {"rev-vdW-DF2": 191.7, "r²SCAN+rVV10": 229.3, "optB88-vdW": 192.5, "RPBE": 200.6}, "spin–orbit_shift_within_those_kJ_per_mol (self-consistent two-component PBE0's)": -1.6, "PBE0-D3(BJ)_entropy_at_298_K_and_1_bar_J_per_mol_K": -10}, "in_PBE0-D3(BJ)": {"imaginary_wavenumber_cm⁻¹": 199, "breaking": [{"bond": "Al–I", "length_Å": 3.121, "PBE0_order": 0.46}, {"bond": "Al–C", "length_Å": 3.443, "PBE0_order": 0.06}], "forming": [{"bond": "C–I", "length_Å": 2.284, "PBE0_order": 0.77}], "atoms_Å": "Al 0.000 0.000 0.000; C -1.441 -1.816 -0.495; H -1.553 -2.227 0.501; H -0.723 -2.311 -1.142; C -2.402 -1.008 -1.030; H -2.316 -0.691 -2.063; C -3.415 -0.380 -0.217; H -4.297 -0.034 -0.743; H -3.655 -0.889 0.710; I -2.613 1.607 0.576; I 0.527 1.104 -2.280"}}, "ceiling_on_the_forward_rate_at_300_°C": {"log10_per_s_in_100_Pa_of_N2": {"ωB97M-V": -9.7, "PBE0-D3(BJ)": -8.2, "r²SCAN-D4": -8.5, "ωB97M(2)": -9.7, "CCSD(T)": -9.4}, "in_ωB97M-V": {"at_high_pressure": {"log10_per_s": -9.7, "Arrhenius_energy_kJ_per_mol": 248, "log10_of_the_prefactor_per_s": 12.8}, "log10_of_the_share_of_10_Pa_of_this_reactant_that_this_step_alone_would_split_at_equilibrium": -5.1}}}, {"reaction": "Al(CH2CHCH2)I2 → Al(CH2CHCH2)I + I", "how": "a ligand leaves the metal", "products_less_the_molecule": {"enthalpy_at_298_K_kJ_per_mol": {"ωB97M-V": 321.9, "PBE0-D3(BJ)": 312.8, "r²SCAN-D4": 301.8, "ωB97M(2)": 330.0, "CCSD(T)": 328.3}, "agreement": "They agree on its sign, and span 28 kJ/mol, or 9% of ωB97M-V's.", "the_same_in_plane_waves": {"rev-vdW-DF2": 299.2, "r²SCAN+rVV10": 301.9, "optB88-vdW": 300.5, "RPBE": 275.6}, "spin–orbit_shift_within_those_kJ_per_mol (self-consistent two-component PBE0's)": -32.1, "PBE0-D3(BJ)_entropy_at_298_K_and_1_bar_J_per_mol_K": 121}, "ceiling_on_the_forward_rate_at_300_°C": {"log10_per_s_in_100_Pa_of_N2": {"ωB97M-V": -13.1, "PBE0-D3(BJ)": -12.3, "r²SCAN-D4": -11.3, "ωB97M(2)": -13.9, "CCSD(T)": -13.7}, "in_ωB97M-V": {"at_high_pressure": {"log10_per_s": -13.1, "Arrhenius_energy_kJ_per_mol": 324, "log10_of_the_prefactor_per_s": 16.4}, "log10_of_the_share_of_10_Pa_of_this_reactant_that_this_step_alone_would_split_at_equilibrium": -9.4}}}], "these_channels_together": {"conditions": "10 Pa of the vapour in 100 Pa of N2. In ωB97M-V at 300 °C the fastest is Al(CH2CHCH2)I2 → AlHI2 + CH2CCH2, which has the rate of its saddle. It's for single molecules, with no oligomer counted.", "fastest_of_them_at_300_°C": {"ωB97M-V": "Al(CH2CHCH2)I2 → AlHI2 + CH2CCH2", "PBE0-D3(BJ)": "Al(CH2CHCH2)I2 → AlHI2 + CH2CCH2", "r²SCAN-D4": "Al(CH2CHCH2)I2 → AlI2 + CH2CHCH2", "ωB97M(2)": "Al(CH2CHCH2)I2 → AlHI2 + CH2CCH2", "CCSD(T)": "Al(CH2CHCH2)I2 → AlHI2 + CH2CCH2"}, "log10_of_the_forward_rate_per_s": {"100 °C": {"ωB97M-V": -13.4, "PBE0-D3(BJ)": -12.9, "r²SCAN-D4": -11.5, "ωB97M(2)": -14.1, "CCSD(T)": -14.0}, "200 °C": {"ωB97M-V": -7.8, "PBE0-D3(BJ)": -7.4, "r²SCAN-D4": -6.2, "ωB97M(2)": -8.4, "CCSD(T)": -8.3}, "300 °C": {"ωB97M-V": -4.1, "PBE0-D3(BJ)": -3.6, "r²SCAN-D4": -2.5, "ωB97M(2)": -4.6, "CCSD(T)": -4.5}, "400 °C": {"ωB97M-V": -1.5, "PBE0-D3(BJ)": -0.7, "r²SCAN-D4": 0.2, "ωB97M(2)": -1.8, "CCSD(T)": -1.6}}, "spread_across_methods_in_powers_of_ten": {"100 °C": 2.7, "200 °C": 2.2, "300 °C": 2.1, "400 °C": 2.0}, "°C_at_which_the_forward_rate_reaches_0.01_per_s": {"ωB97M-V": 380, "PBE0-D3(BJ)": 355, "r²SCAN-D4": 315, "ωB97M(2)": 390, "CCSD(T)": 385}, "°C_at_which_Al(CH2CHCH2)I2 → AlHI2 + CH2CCH2_alone_would_split_1%_of_10_Pa_of_its_reactant_at_equilibrium": {"ωB97M-V": 275, "PBE0-D3(BJ)": 315, "r²SCAN-D4": 280, "ωB97M(2)": 280, "CCSD(T)": 270}}, "species": [{"species": "Al(CH2CHCH2)I2", "spin_in_ωB97M-V": "singlet", "in_PBE0-D3(BJ)": {"ligands": [{"ligand": "CH2CHCH2", "count": 1, "distances_Å": {"Al–C": [1.955]}, "summed_bond_order": 0.69, "intrinsic_charge_e": -0.29}, {"ligand": "I", "count": 2, "distances_Å": {"Al–I": [2.476]}, "summed_bond_order": 1.06, "intrinsic_charge_e": -0.2}], "centre's_charge_e": {"intrinsic": 0.7, "Bader": 2.21}, "dipole_moment_D": 2.45, "highest_filled_level_eV": -7.17, "orbital_gap_eV": 5.75, "zero_point_energy_kJ_per_mol": 189.3, "entropy_at_298_K_J_per_mol_K": 416, "atoms_Å": "Al 0.000 0.000 0.000; C -0.058 -2.731 0.010; H -0.214 -2.689 1.082; H 0.680 -3.433 -0.355; C -0.790 -1.991 -0.844; H -0.578 -2.091 -1.906; C -1.687 -0.878 -0.454; H -2.295 -0.487 -1.262; H -2.267 -1.065 0.448; I 0.652 0.292 2.370; I 1.440 0.979 -1.758"}}, {"species": "AlI2", "spin_in_ωB97M-V": "doublet", "in_PBE0-D3(BJ)": {"ligands": [{"ligand": "I", "count": 2, "distances_Å": {"Al–I": [2.493]}, "summed_bond_order": 1.17, "intrinsic_charge_e": -0.17}], "centre's_charge_e": {"intrinsic": 0.34, "Bader": 1.42}, "atoms_Å": "Al 0.000 0.000 0.000; I 0.489 0.258 2.431; I 1.558 0.978 -1.683"}}, {"species": "CH2CHCH2", "spin_in_ωB97M-V": "doublet", "in_PBE0-D3(BJ)": {"bond_lengths_Å": {"C–H": [1.08, 1.09], "C–C": [1.38]}, "atoms_Å": "C 0.000 0.000 0.000; H -0.491 -0.915 0.302; H 0.839 0.341 0.595; C -0.421 0.713 -1.101; H -1.267 0.323 -1.661; C 0.154 1.884 -1.545; H -0.220 2.401 -2.418; H 1.000 2.319 -1.027"}}, {"species": "Al(CH2CHCH2)I", "spin_in_ωB97M-V": "doublet", "in_PBE0-D3(BJ)": {"ligands": [{"ligand": "CH2CHCH2", "count": 1, "distances_Å": {"Al–C": [2.124, 2.124, 2.133]}, "summed_bond_order": 1.33, "intrinsic_charge_e": -0.33}, {"ligand": "I", "count": 1, "distances_Å": {"Al–I": [2.516]}, "summed_bond_order": 1.07, "intrinsic_charge_e": -0.23}], "centre's_charge_e": {"intrinsic": 0.56, "Bader": 1.63}, "atoms_Å": "Al 0.000 0.000 0.000; C -1.419 -0.045 -1.580; H -1.952 -0.961 -1.333; H -2.044 0.792 -1.859; C -0.118 -0.146 -2.124; H 0.282 0.733 -2.624; C 0.812 -1.090 -1.632; H 1.843 -1.031 -1.952; H 0.458 -2.089 -1.388; I 1.037 2.193 0.665"}}, {"species": "I", "spin_in_ωB97M-V": "doublet"}, {"species": "AlHI2", "spin_in_ωB97M-V": "singlet", "in_PBE0-D3(BJ)": {"ligands": [{"ligand": "H", "count": 1, "distances_Å": {"Al–H": [1.568]}, "summed_bond_order": 0.88, "intrinsic_charge_e": -0.21}, {"ligand": "I", "count": 2, "distances_Å": {"Al–I": [2.459]}, "summed_bond_order": 1.13, "intrinsic_charge_e": -0.18}], "centre's_charge_e": {"intrinsic": 0.57, "Bader": 2.17}, "atoms_Å": "Al 0.000 0.000 0.000; H -0.079 -0.419 1.509; I -1.718 1.458 -0.985; I 1.841 -0.797 -1.423"}}, {"species": "CH2CCH2", "spin_in_ωB97M-V": "singlet", "in_PBE0-D3(BJ)": {"bond_lengths_Å": {"C–H": [1.08], "C–C": [1.3]}, "atoms_Å": "C 0.000 0.000 0.000; H -0.101 0.753 0.773; H -0.840 -0.154 -0.668; C 1.090 -0.696 -0.121; C 2.181 -1.391 -0.241; H 2.994 -1.053 -0.872; H 2.307 -2.331 0.285"}}, {"species": "Al(CH2CHCH)I", "spin_in_ωB97M-V": "singlet", "in_PBE0-D3(BJ)": {"ligands": [{"ligand": "CH2CHCH", "count": 1, "distances_Å": {"Al–C": [1.905, 1.956]}, "summed_bond_order": 1.59, "intrinsic_charge_e": -0.68}, {"ligand": "I", "count": 1, "distances_Å": {"Al–I": [2.473]}, "summed_bond_order": 1.12, "intrinsic_charge_e": -0.19}], "centre's_charge_e": {"intrinsic": 0.88, "Bader": 2.2}, "atoms_Å": "Al 0.000 0.000 0.000; C 0.644 0.126 -1.788; H 0.628 -0.200 -2.819; C 1.461 1.095 -1.325; H 2.177 1.634 -1.950; C 1.339 1.418 0.155; H 1.024 2.445 0.348; H 2.260 1.238 0.712; I -1.620 -1.260 1.380"}}, {"species": "HI", "spin_in_ωB97M-V": "singlet", "in_PBE0-D3(BJ)": {"bond_lengths_Å": {"I–H": [1.61]}, "atoms_Å": "I 0.000 0.000 0.000; H -0.217 1.448 -0.671"}}, {"species": "AlI", "spin_in_ωB97M-V": "singlet", "in_PBE0-D3(BJ)": {"ligands": [{"ligand": "I", "count": 1, "distances_Å": {"Al–I": [2.556]}, "summed_bond_order": 1.24, "intrinsic_charge_e": -0.24}], "centre's_charge_e": {"intrinsic": 0.24, "Bader": 0.77}, "atoms_Å": "Al 0.000 0.000 0.000; I -1.262 1.997 -0.976"}}, {"species": "CH2CHCH2I", "spin_in_ωB97M-V": "singlet", "in_PBE0-D3(BJ)": {"bond_lengths_Å": {"C–H": [1.08, 1.09], "C–C": [1.33, 1.48], "C–I": [2.17]}, "atoms_Å": "C 0.000 0.000 0.000; H 0.656 -0.594 0.626; H -0.970 -0.418 -0.237; C 0.371 1.189 -0.456; H -0.298 1.760 -1.093; C 1.670 1.813 -0.142; H 2.256 1.233 0.564; H 1.576 2.841 0.200; I 2.904 1.983 -1.913"}}], "relaxed_again_in_plane_waves": {"method": "From the same search, relaxed in rev-vdW-DF2 with the spin held, and with vibrations by finite differences. Its entropy is harmonic, at 1 bar, with softer modes raised to 50 cm⁻¹.", "species": [{"species": "Al(CH2CHCH2)I2", "in_rev-vdW-DF2": {"spin": "singlet", "entropy_at_298_K_J_per_mol_K": 431, "wavenumbers_cm⁻¹_(imaginary_as_negative)": "31 42 71 110 139 197 244 392 409 577 677 712 882 908 967 996 1010 1163 1288 1387 1411 1606 2981 3036 3048 3056 3139"}}]}, "notes_on_the_results": {"doubts": ["The DFT code warned of CH2CHCH2 in CCSD(T) (reference not lowest), so that method's value is less sure."]}, "run_times": ["search over shapes, conformers and spins, with the learned potential OrbMol-v2, 10 runs (2 to 11 atoms): 8 to 100 s each on 4 vCPUs (AMD EPYC, Intel Xeon).", "rev-vdW-DF2 relaxations and vibrations in plane waves, in the DFT code (11 atoms): 747 s on 8 vCPUs (AMD EPYC).", "single points in four functionals in plane waves, in the DFT code, 15 runs (1 to 11 atoms): 49 to 297 s each on 8 vCPUs (AMD EPYC).", "PBE0-D3(BJ) relaxations and vibrations, in the DFT code (11 atoms): 124 s on 8 vCPUs (AMD EPYC).", "single points in four functionals, with PBE0's charges and bond orders, in the DFT code, 4 runs (11 atoms): 92 to 168 s each on 8 vCPUs (AMD EPYC).", "survey of the ways to fall apart, with the learned potential OrbMol-v2 (11 atoms): 39 s on 4 vCPUs (AMD EPYC).", "PBE0 single points without and with spin–orbit coupling, in the DFT code, 14 runs (1 to 11 atoms): 3 to 51 s each on 4 vCPUs (AMD EPYC).", "CCSD(T) in a triple-zeta basis, and MP2 in a quadruple-zeta one, in the DFT code, 6 runs (9 to 11 atoms): 29 to 146 s each on 16 vCPUs (AMD EPYC).", "PBE0-D3(BJ) relaxations and vibrations, in the DFT code, 10 runs (1 to 10 atoms): 8 to 288 s each on 4 vCPUs (AMD EPYC).", "single points in four functionals, with PBE0's charges and bond orders, in the DFT code, 10 runs (1 to 10 atoms): 8 to 82 s each on 4 vCPUs (AMD EPYC).", "CCSD(T) in a triple-zeta basis, and MP2 in a quadruple-zeta one, in the DFT code, 5 runs (3 to 9 atoms): 10 to 34 s each on 8 vCPUs (AMD EPYC).", "CCSD(T) in a triple-zeta basis, and MP2 in a quadruple-zeta one, in the DFT code, 4 runs (1 to 7 atoms): 5 to 6 s each on 4 vCPUs (AMD EPYC).", "search for a saddle point, with the learned potential OrbMol-v2, 3 runs (11 atoms): 100 to 233 s each on 4 vCPUs (AMD EPYC, Intel Xeon).", "PBE0-D3(BJ) saddle search and vibrations, in the DFT code, 3 runs (11 atoms): 428 to 444 s each on 8 vCPUs (AMD EPYC)."]}